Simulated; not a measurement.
{"formula": "KMgNiCl6", "space_group": "C2", "property": "refractive index and optical absorption", "method": {"name": "r²SCAN+U+rVV10 by independent particles, moved to HSE06's gap, without excitons, local fields, phonons or spin–orbit coupling", "program": "dft", "known_error": "We have no test on magnets, and in our tests on 54 other crystals with direct gaps over 1.2 eV, it missed the refractive index measured below the gap by 3% on average."}, "notes": ["HSE06 can hold up moments and open a false gap in a compound that is really a metal, as many with one d electron or a mixed valence are.", "The onsets share the error of HSE06's gap. In our tests on 44 magnetic insulators of 3d metals, HSE06 missed the measured gap, mostly an edge of absorption, by 0.7 eV on average, and was usually too wide.", "The remaining notes are on the crystal's structure and ground state.", "In our tests on five chlorides and bromides, the gap in r²SCAN with a U was up to 1.5 eV too narrow.", "r²SCAN+U+rVV10 can choose the wrong magnetic order, or give one to a crystal that really has none."], "caution": "Some of these results are doubtful; see the notes after them.", "structure": {"cell": {"a": 6.418, "b": 10.425, "c": 6.852, "beta": 92.54}, "sites": [["K", "2a", 0, 0, 0], ["Mg", "2b", 0, 0.6741, 0.5], ["Ni", "2b", 0, 0.3289, 0.5], ["Cl", "4c", 0.1342, 0.4856, 0.6941], ["Cl", "4c", 0.172, 0.1815, 0.6885], ["Cl", "4c", 0.1995, 0.815, 0.7155]], "relaxed_in": "r²SCAN+U+rVV10 (U = 2.4 eV on Ni)", "starting_structure": "a calculated one from the Alexandria database"}, "values": {"refractive_index_at_long_wavelengths": 2.01, "electronic_permittivity": 4.09, "refractive_index_at_589_nm": 1.32, "refractive_index_at_589_nm_by_polarisation": {"along b": 1.02, "at 39° from a": 1.25, "at 36° from c": 1.68}, "birefringence_at_long_wavelengths": 0.536, "birefringence_at_589_nm": 0.659, "abbe_number": null, "onset_of_direct_absorption_at_1_per_μm_eV": 1.48, "onset_above_band_gap_eV": 0.01, "onset_of_direct_absorption_at_10_per_μm_eV": 1.73, "direct_absorption_at_589_nm_per_μm": 11, "efficiency_of_an_ideal_solar_cell_0.5_μm_thick_by_direct_absorption_percent": 30.3}, "ground_state": {"method": "r²SCAN+U+rVV10", "program": "dft", "energy_above_hull_meV_per_atom": 107, "magnetic_order": "antiferromagnetic"}, "notes_on_the_results": {"notes": ["Every transition is moved up by 0.98 eV, which makes the least direct gap 1.48 eV, as in HSE06. That is also its band gap, to within 0.02 eV.", "The transition across r²SCAN+U+rVV10's least direct gap is forbidden or nearly so: its Kane energy 2|p|²/m is under 0.01 eV. No transition at that point up to 3.0 eV higher has a mean Kane energy of 1 eV.", "The polarisations' onsets lie close together: their spread, from where one reaches 1 per μm to where all do, is 0.03 eV.", "Up to 8 eV, the mean ε₂, smoothed by 0.1 eV, has peaks of 5.9 at 1.8 eV, 1.7 at 2.7 eV, 3.6 at 4.2 eV and 1.4 at 6.4 eV.", "Light of 589 nm lies above the direct gap, so the index there is the real part of a complex one, which we haven't tested and which can change fast with the wavelength. The mean index doesn't rise from 656 nm to 486, where it is 1.93 and 1.83, so it has no Abbe number.", "The mean indices, the absorption, its onsets and the efficiency are from n and k averaged over the three principal polarisations, whose permittivities are the eigenvalues of the complex tensor. The electronic permittivity is the mean of those eigenvalues in the static limit, and so needn't be the mean index squared. At 589 nm the three polarisations have indices of 1.02, 1.27 and 1.66, and coefficients 4πk/λ of 19, 11 and 1.7 per μm. The principal polarisations aren't all linear here, so their indices differ from those of linear ones, which give the birefringence. Where the polarisations differ much, a real film or powder can be far from their mean, depending on its grains' size and orientation. Strong transitions at lower photon energies push at least one polarisation's ε₁ near or below zero there. Local fields and those transitions' lifetimes would move and weaken that resonance, so the values at this wavelength are only rough.", "Sunlight (AM1.5G) offers 30.2 mA/cm² above the band gap of 1.47 eV, of which a film 500 nm thick on a mirror, with no reflection at its front, absorbs 28.2. With only the radiative loss of a perfect absorber with that gap, a film's efficiency would be 30.3%. That is as uncertain as the absorption near the edge.", "The shift exceeds the gap that it corrects, so the strength of the absorption near the edge is uncertain. Where that absorption is strong, the index is uncertain too, even at long wavelengths. In a magnet one shift for all transitions is crude, and those within an ion's own shell, which colour many such crystals, are missing."]}, "run_times": {"this_property": ["HSE06 single point with band energies (18 atoms, 24 k-points, bands at 5 k-points, spin-polarised): 1.9 min on 16 vCPUs (Intel Xeon).", "r²SCAN+U+rVV10 single point with independent-particle optics (18 atoms, 96 k-points, 172 bands, k·p interpolation between the k-points, spin-polarised): 3.8 min on 16 vCPUs (Intel Xeon).", "r²SCAN+U+rVV10 single point with independent-particle optics (18 atoms, 96 k-points, 1 k-point for the optics, 33 empty bands, spin-polarised): 2.6 min on 16 vCPUs (Intel Xeon).", "Together these used 2.2 vCPU-hours."]}}